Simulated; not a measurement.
{"formula": "C10H14F6N2O4V2", "space_group": "P-1", "property": "refractive index and optical absorption", "method": {"name": "r²SCAN+rVV10 by independent particles, moved to HSE06's gap, without excitons, local fields, phonons or spin–orbit coupling", "program": "dft", "known_error": "We have no test on magnets, and in our tests on 54 other crystals with direct gaps over 1.2 eV, it missed the refractive index measured below the gap by 3% on average."}, "notes": ["HSE06 can hold up moments and open a false gap in a compound that is really a metal, as many with one d electron or a mixed valence are.", "The onsets share the error of HSE06's gap. In our tests on seven magnetic oxides of Ti or V, HSE06's gap was 0.9 to 2.2 eV wider than the measured one.", "Coordinates of k are in the reciprocal axes of the conventional cell.", "The remaining notes are on the crystal's structure and ground state.", "Without a U, the gap in r²SCAN+rVV10 of a compound with moments on an open d shell can be several times too narrow.", "r²SCAN+rVV10 can choose the wrong magnetic order, or give one to a crystal that really has none."], "caution": "Some of these results are doubtful; see the notes after them.", "structure": {"cell": {"a": 5.456, "b": 7.158, "c": 9.331, "alpha": 101.96, "beta": 98.72, "gamma": 95.44}, "sites": [["N", "2i", 0.0148, 0.1631, 0.221], ["H", "2i", 0.0255, 0.0613, 0.2866], ["H", "2i", 0.1077, 0.2355, 0.5758], ["H", "2i", 0.2704, 0.7223, 0.6851], ["H", "2i", 0.2505, 0.3993, 0.5061], ["H", "2i", 0.2968, 0.477, 0.8387], ["H", "2i", 0.3076, 0.2889, 0.9613], ["H", "2i", 0.3047, 0.0562, 0.1271], ["V", "2i", 0.4152, 0.794, 0.3723], ["C", "2i", 0.0034, 0.4281, 0.0464], ["C", "2i", 0.1511, 0.711, 0.7663], ["C", "2i", 0.1609, 0.577, 0.853], ["C", "2i", 0.1751, 0.2939, 0.0371], ["C", "2i", 0.1773, 0.1636, 0.1267], ["O", "2i", 0.2563, 0.2749, 0.5354], ["O", "2i", 0.4359, 0.719, 0.2006], ["F", "2i", 0.0861, 0.8742, 0.345], ["F", "2i", 0.2598, 0.5844, 0.4348], ["F", "2i", 0.4246, 0.9441, 0.6025]], "relaxed_in": "r²SCAN+rVV10", "starting_structure": "a measured one from the Crystallography Open Database"}, "values": {"refractive_index_at_long_wavelengths": 1.7, "electronic_permittivity": 2.89, "refractive_index_at_589_nm": 1.74, "refractive_index_at_589_nm_by_polarisation": {"at 47° from a": 1.56, "at 37° from b": 1.76, "at 20° from c": 1.88}, "birefringence_at_long_wavelengths": 0.303, "birefringence_at_589_nm": 0.319, "abbe_number": null, "onset_of_direct_absorption_at_1_per_μm_eV": 2.56, "onset_above_band_gap_eV": 0.02, "onset_of_direct_absorption_at_10_per_μm_eV": 5.38, "direct_absorption_at_589_nm_per_μm": 0, "efficiency_of_an_ideal_solar_cell_0.5_μm_thick_by_direct_absorption_percent": 5.9}, "ground_state": {"method": "r²SCAN+rVV10", "program": "dft", "energy_above_hull_meV_per_atom": 145, "magnetic_order": "ferromagnetic", "kind_of_order_is_decided_in_this_method": false}, "notes_on_the_results": {"notes": ["Every transition is moved up by 2.01 eV, which makes the least direct gap 2.54 eV, as in HSE06. That is also its band gap.", "The transition across r²SCAN+rVV10's least direct gap, at the zone-boundary point k = (0.5, 0, 0), is forbidden or nearly so: its Kane energy 2|p|²/m is under 0.01 eV. The first transition at that point whose mean Kane energy is 1 eV or more lies 2.86 eV higher.", "Some polarisation reaches 1 per μm at 2.54 eV, and each has done so by 4.45 eV. But they don't all reach it at once until 5.50 eV.", "Up to 10 eV, the mean ε₂, smoothed by 0.1 eV, has peaks of 3.4 at 5.7 eV, 3.1 at 7.8 eV and 1.7 at 8.8 eV.", "The mean index rises by 0.0742 from 656 to 486 nm, for an Abbe number of 9.9, which doesn't count, since the crystal absorbs at or near those wavelengths.", "Sunlight (AM1.5G) offers 5.7 mA/cm² above the band gap of 2.54 eV, of which a film 500 nm thick on a mirror, with no reflection at its front, absorbs 2.9. With only the radiative loss of a perfect absorber with that gap, a film's efficiency would be 5.9%. That is as uncertain as the absorption near the edge.", "The shift exceeds the gap that it corrects, so the strength of the absorption near the edge is uncertain. Where that absorption is strong, the index is uncertain too, even at long wavelengths. In a magnet one shift for all transitions is crude, and those within an ion's own shell, which colour many such crystals, are missing.", "The remaining notes are on the crystal's structure and ground state.", "The magnetic order is undecided, since the lowest states are too close to rank with confidence."]}, "run_times": {"this_property": ["HSE06 single point with band energies (38 atoms, 24 k-points, bands at 4 k-points, spin-polarised): 54 s on 16 vCPUs (AMD EPYC).", "r²SCAN+rVV10 single point with independent-particle optics (38 atoms, 140 k-points, 177 bands, k·p interpolation between the k-points, spin-polarised): 85 s on 16 vCPUs (AMD EPYC).", "r²SCAN+rVV10 single point with independent-particle optics (38 atoms, 140 k-points, 1 k-point for the optics, 56 empty bands, spin-polarised): 92 s on 16 vCPUs (AMD EPYC).", "Together these used 62 vCPU-minutes."]}}